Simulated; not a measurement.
{"formula": "Al(NH3)2I3", "space_group": "C2/m", "property": "spin–orbit splittings at the band edges", "method": {"name": "r²SCAN with spin–orbit coupling", "program": "dft", "known_error": "In our tests on 11 semiconductors with no atom heavier than tellurium, r²SCAN's split-off energies were typically 5% under the measured ones (in Carrier and Wei, arXiv:cond-mat/0403409), while its gaps are usually too narrow, and its spin splittings have had only one test against measurement (Sakano et al., arXiv:1205.3005)."}, "notes": ["The bands, and so the gap, were made self-consistent with spin–orbit coupling, with no atom moved.", "The crystal has an inversion, which with time reversal keeps every level twofold, so no band's spins are split.", "Coordinates of k are in the reciprocal axes of the conventional cell.", "The remaining notes are on the crystal's structure and ground state.", "The gap in r²SCAN+rVV10 is typically 20 to 30% too narrow, by our tests."], "structure": {"cell": {"a": 11.984, "b": 5.642, "c": 7.806, "beta": 129.05}, "sites": [["Al", "2a", 0, 0, 0], ["N", "4i", 0.0125, 0, 0.758], ["H", "4i", 0.0869, 0, 0.3938], ["H", "8j", 0.0666, 0.1459, 0.7659], ["I", "2b", 0, 0.5, 0], ["I", "4i", 0.292, 0, 0.2967]], "relaxed_in": "r²SCAN+rVV10", "starting_structure": "a calculated one, made by putting other elements into a structure from the Materials Project or the Crystallography Open Database and relaxing it with the learned potential PET-OMat"}, "values": {"r²SCAN_gap_without_the_coupling_eV": 2.77, "r²SCAN_gap_with_the_coupling_eV": 2.7, "valence_top_at": "zone-boundary point k = (0.5, 0.5, −0.5)", "conduction_bottom_at": "Γ", "valence_spin_splitting_meV": 0, "valence_spin_splitting_coefficient_α_eV_Å": 0, "conduction_spin_splitting_meV": 0, "conduction_spin_splitting_coefficient_α_eV_Å": 0}, "ground_state": {"method": "r²SCAN+rVV10", "program": "dft", "energy_above_hull_meV_per_atom": 32, "magnetic_order": "none"}, "notes_on_the_results": {"notes": ["Without the coupling, neither edge is a threefold level that lies clear of the other bands, so no split-off energy is given."]}, "run_times": {"this_property": ["r²SCAN single point, 2 runs (12 atoms): 8 s (45 k-points) and 19 s (200 k-points) on 4 vCPUs (Intel Xeon).", "r²SCAN single point with band energies (12 atoms, 45 k-points, bands at 104 k-points): 4 s on 16 vCPUs (AMD EPYC).", "r²SCAN single point with band energies (12 atoms, 45 k-points, bands at 40 k-points): 11 s on 4 vCPUs (Intel Xeon).", "r²SCAN+SOC single point with band energies (12 atoms, 45 k-points, with a search for the band edges over many further k-points): 12 s on 16 vCPUs (Intel Xeon).", "Together these used 6.8 vCPU-minutes."]}}